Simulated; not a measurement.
{"formula": "SrCaSi", "space_group": "Pnma", "property": "relaxed structure and formation energy", "method": {"name": "r²SCAN", "program": "dft", "known_error": "On alloys and other crystals with few anions or none in our tests, it missed measured formation enthalpies by 0.05 eV per atom and volumes by 1.5% on average."}, "notes": ["A learned potential took the relaxation's first steps, and DFT finished it. No distortion of lower symmetry was looked for, except any that an order of spins or orbitals brings, so the crystal may be unstable against one.", "The hull is built from a list of measured and predicted phases of these elements, in the same method. Most of those were relaxed by a learned potential and then loosely by DFT, which in a few left the potential's cell as it was.", "The formation energy is relative to fcc Sr (ferromagnetic in r²SCAN, unlike the real metal; the moments lower it by about 8 meV per atom), fcc Ca and diamond Si.", "Our list of phases has no other structure of this formula, so none was compared."], "caution": "Some of these results are doubtful; see the notes after them.", "structure": {"cell": {"a": 8.096, "b": 4.934, "c": 9.1}, "sites": [["Sr", "4c", 0.0216, 0.25, 0.1793], ["Ca", "4c", 0.1475, 0.25, 0.5744], ["Si", "4c", 0.2681, 0.25, 0.8949]], "relaxed_in": "r²SCAN", "before_relaxation": {"source": "a measured one from the Crystallography Open Database", "space_group": "Pnma", "cell": {"a": 8.108, "b": 4.944, "c": 9.17}, "sites": [["Sr", "4c", 0.0213, 0.25, 0.1785], ["Ca", "4c", 0.1488, 0.25, 0.5737], ["Si", "4c", 0.2656, 0.25, 0.8937]]}}, "values": {"formation_energy_eV_per_atom": -0.547, "energy_above_hull_meV_per_atom": 0, "cohesive_energy_eV_per_atom": 3.4, "band_gap_eV": 0.69, "gap_is_direct": false, "least_direct_gap_eV": 0.71, "density_g_per_cm3": 2.85, "volume_Å3_per_atom": 30.29, "magnetic_order": "none", "dimensions_of_bonding": 3, "is_polar": false, "nearest_neighbours_Å": {"Ca–Si": 3.04, "Sr–Si": 3.27}, "neighbours": {"Sr": "5 Si (1 at 3.27, 2 at 3.47 and 2 at 3.58 Å), 6 Ca at 3.60 to 3.81 Å and 2 Sr at 4.11 Å", "Ca": "4 Si (2 at 3.04 and 2 at 3.08 Å), 6 Sr at 3.60 to 3.81 Å and 2 Ca at 3.69 Å", "Si": "4 Ca (2 at 3.04 and 2 at 3.08 Å) and 5 Sr (1 at 3.27, 2 at 3.47 and 2 at 3.58 Å)"}, "lowest_mixture_of_other_formulas": [{"formula": "Sr5Ca3Si4", "space_group": "Pm", "share_of_atoms": 0.667, "formation_energy_eV_per_atom": -0.522, "structure_is_from": "the Materials Project"}, {"formula": "SrCa3Si2", "space_group": "Pmc2_1", "share_of_atoms": 0.333, "formation_energy_eV_per_atom": -0.54, "structure_is_from": "Alexandria"}], "energy_above_that_mixture_meV_per_atom": -19}, "measured": ["Measured at an unlisted temperature: a = 8.108 Å, b = 4.944 Å and c = 9.170 Å (Liu and Corbett, Journal of Solid State Chemistry 179, 830, 2006; COD 1528697). The relaxed volume is 1.1% smaller. In the measured cell, the relaxed fractional coordinates put every atom within 0.03 Å of its measured place.", "Measured: volume 30.63 Å³/atom (diffraction)."], "notes_on_the_results": {"notes": ["With a gap as narrow as this crystal's, r²SCAN can put the wrong valley lowest, as it does in Ge.", "The relaxed crystal is itself among the listed phases, one from the Materials Project, and the Materials Project or the COD lists a sample in its space group.", "No moments survive from a start with parallel spins.", "The band gap is indirect, from a point near k = (0, 0.04, 0) to Γ. At their nearest, the two edges' k-points lie 0.05 Å⁻¹ apart. The least direct gap lies at Γ. Here k is in the reciprocal axes of the conventional cell.", "At its size, the gap in r²SCAN is typically 20 to 40% too narrow, by our tests, and can be under half the real one."]}, "run_times": {"relaxation_and_ground_state": ["r²SCAN single point, 2 runs (12 atoms): 21 s (108 k-points) and 38 s (45 k-points, spin-polarised) on 4 vCPUs (AMD EPYC).", "r²SCAN relaxation (12 atoms, 54 k-points, 5 steps): 16 s on 16 vCPUs (Intel Xeon).", "r²SCAN single point with band energies (12 atoms, 60 k-points, bands at 87 k-points): 6 s on 16 vCPUs (AMD EPYC).", "r²SCAN single point with band energies, 2 runs (12 atoms, 60 k-points): 6 s (bands at 4 k-points) and 11 s (bands at 7 k-points) on 4 vCPUs.", "Together these used 11 vCPU-minutes."]}}